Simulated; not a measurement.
{"series": "Interstitial N at the dislocations of Pt", "what_changes": "the dislocation", "about": "These values are gathered from the members' own records, and the series may have further members that aren't given here. A pair of members is compared in the methods that have both. The methods disagree on it if two put it in opposite orders, each by more than any stated margin, and it's otherwise too close to tell if one is within that margin. Signs are counted likewise. A percentage is null where the mean size is within the margin. Agreement between methods doesn't show that they're right.", "quantities": [{"quantity": "the binding energy at the best place found, in eV (positive for attraction)", "methods_and_checks": ["Plane-wave PAW DFT, on periodic arrays of dislocations 1 to 4 nm apart. PBEsol relaxed the structures, or RPBE those of Fe, Co and Ni, and the other methods are single points. This kind of calculation narrowly missed its check against measurements. r²SCAN gave 9 of 13 bindings within a factor of 1.5 (median error 18%), while H in Al, N in Fe, O in Ta and Ag in Al were 36 to 70% too weak. Differences between like cases had 13 of 16 signs right, but a median error of 53%, where 50% was allowed. That covers only the hosts Al, Fe, Ni, Cu, Ag, Ta and W."], "members": [{"member": "1/2⟨110⟩ edge dislocation", "PBEsol": 1.0}, {"member": "1/2⟨110⟩ 60° dislocation"}]}]}